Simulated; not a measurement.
{"formula": "AuUI6", "space_group": "C2/m", "property": "refractive index and optical absorption", "method": {"name": "r²SCAN+rVV10 by independent particles, moved to HSE06's gap, without excitons, local fields, phonons or spin–orbit coupling", "program": "dft"}, "notes": ["The remaining notes are on the crystal's structure and ground state.", "A partly filled 5f shell has several states in r²SCAN, and a calculation can end in one that is up to 0.1 eV per atom above the lowest, with another gap and another ranking of the magnetic orders.", "The ground state's moments on uranium are the spins alone, without the orbital moments that spin–orbit coupling brings. The real moments on uranium, and their order, may be quite different, or they may vanish.", "r²SCAN puts the filled 5f levels of uranium too high and the empty ones too low, so the real gap may be much wider than r²SCAN's, as it was by 1.5 to 2 eV in our tests of three dioxides.", "r²SCAN+rVV10 can choose the wrong magnetic order, or give one to a crystal that really has none."], "caution": "Some of these results are doubtful; see the notes after them.", "values": {"refractive_index_at_589_nm": null, "onset_of_direct_absorption_at_1_per_μm_eV": null}, "structure": {"cell": {"a": 7.446, "b": 12.527, "c": 7.924, "beta": 121.7}, "sites": [["Au", "2a", 0, 0, 0], ["U", "2c", 0, 0, 0.5], ["I", "4i", 0.4593, 0, 0.7307], ["I", "8j", 0.0048, 0.1711, 0.24]], "relaxed_in": "r²SCAN+rVV10", "starting_structure": "a calculated one from the Alexandria database"}, "ground_state": {"method": "r²SCAN+rVV10", "program": "dft", "energy_above_hull_meV_per_atom": 33, "magnetic_order": "ferromagnetic", "kind_of_order_is_decided_in_this_method": false}, "notes_on_the_results": {"notes": ["The unshifted direct gap is under 0.15 eV. The dipoles grow as one over that gap, and a shift doesn't shrink them, so the absorption near the edge can be far too high. So none of the figures in these notes is given as a value.", "Optical spectrum by independent particles, in the DFT code with r²SCAN+rVV10, without excitons, local fields, phonons or spin–orbit coupling. Every transition is moved up by 1.10 eV, which makes the least direct gap 1.19 eV, as in HSE06. The band gap in HSE06 is 0.47 eV, and without phonons nothing is absorbed between the two.", "The transition across r²SCAN+rVV10's least direct gap, at Γ, is weak: its Kane energy 2|p|²/m is 0.45 eV, as a mean over polarisations. The first one at that point whose mean Kane energy is 1 eV or more lies 2.71 eV higher. But absorption is strong just above that gap, from transitions at other k-points, so this one doesn't describe the edge, which is given no Kane energy.", "Averaged over polarisations, absorption reaches 1 per μm (10⁴ cm⁻¹) at 1.19 eV, which is 0.72 eV above the band gap of 0.47 eV, and 10 per μm at 1.21 eV. At 589 nm (2.10 eV) it is 3.1 per μm.", "Some polarisation reaches 1 per μm at 1.19 eV, and at 1.47 eV all of them do, a spread of 0.28 eV. The first polarisation lies along c and the last perpendicular to the bc plane, 90° apart.", "Up to 8 eV, the mean ε₂, smoothed by 0.1 eV, has peaks of 15 at 1.4 eV, 4.1 at 3.3 eV, 5.4 at 5.9 eV and 4.8 at 7.0 eV.", "With the ions held, the mean permittivity is 8.51 in the static limit, for a long-wave index of 2.92 and a birefringence of 1.389. At 589 nm the mean refractive index is 1.98 (0.39 along c, 2.62 perpendicular to the bc plane and 2.62 along b), with a birefringence of 2.230. That photon's energy lies above the direct gap, so the index there is the real part of a complex one, and can change fast with the wavelength. The mean index rises by 1.0875 from 656 to 486 nm, for an Abbe number of 0.9, which doesn't count, since the crystal absorbs at or near those wavelengths.", "Sunlight (AM1.5G) offers 66.8 mA/cm² above the band gap of 0.47 eV, of which a film 500 nm thick on a mirror, with no reflection at its front, absorbs 39.9 by direct transitions. With only the radiative loss of a perfect absorber with that gap, the film's efficiency would be 7.6%.", "The shift exceeds the gap that it corrects, so the strength of the absorption near the edge is uncertain. In a magnet one shift for all transitions is crude, and those within an ion's own shell, which colour many such crystals, are missing. Local fields would lower the index and the absorption most for light polarised perpendicular to its chains. With uranium, spin–orbit coupling could lower the edge by anything from almost nothing to about 1.2 eV, and no value from this spectrum is corrected for that. If p, d or f levels of Au, uranium and I form a band edge, spin–orbit coupling mixes them, which can brighten a weak or forbidden transition, though not one that parity forbids, and can shrink the spread between polarisations. r²SCAN+rVV10 misplaces the f levels of uranium, so the transitions from or to them are unreliable.", "The remaining notes are on the crystal's structure and ground state.", "The magnetic order is undecided, since the states that were compared may fill their orbitals differently."], "on_the_method": {"known_error": "Our tests don't cover a spectrum that fails its checks."}}, "run_times": {"this_property": ["HSE06 single point with band energies, 2 runs (8 atoms, 3×3×3 k-mesh, bands at 7 k-points, spin-polarised): 14 to 16 min each on 16 vCPUs.", "PBEsol+U single point, 2 runs (8 atoms, 8 k-points, spin-polarised): 10 to 11 s each on 4 vCPUs (AMD EPYC).", "PBEsol+U search for the lowest filling of the orbitals (8 atoms, 8 k-points, spin-polarised, light settings): 2.5 min on 4 vCPUs (AMD EPYC).", "r²SCAN+rVV10 single point with independent-particle optics, 2 runs (8 atoms, 336 k-points, spin-polarised): 4.6 min (1 k-point for the optics, 24 empty bands) and 21 min (65 empty bands, k·p interpolation between the k-points) on 16 vCPUs.", "Together these used 15 vCPU-hours."]}}